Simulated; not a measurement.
{"formula": "Sr3Au3Zn2", "space_group": "Cmcm", "property": "electric field gradients and quadrupole couplings", "method": {"name": "r²SCAN", "program": "dft", "known_error": "These runs use's own PAW data, which differ from the ground state's."}, "notes": ["The gradients are for atoms at rest. Vzz is the tensor's principal value of largest size. A coupling is the size of eQVzz/h, for the isotope's tabulated quadrupole moment Q (Stone, IAEA, INDC(NDS)-0833, 2021). A site's number counts its element's sites in the structure's order.", "Spin–orbit coupling is left out, which can move the gradients at and beside Au. In our tests it moved some heavy elements' by next to nothing, and Bi's in Bi₂Se₃ by over half."], "caution": "Some of these results are doubtful; see the notes after them.", "values": {"sites": {"Sr1": {"Vzz_1e21_V_per_m2": -3.29, "asymmetry": 0.04, "isotope": "87Sr", "quadrupole_coupling_size_MHz": 24.3, "highest_NQR_line_MHz": 4.04}, "Sr2": {"Vzz_1e21_V_per_m2": -1.79, "asymmetry": 0.92, "isotope": "87Sr", "quadrupole_coupling_size_MHz": 13.2, "highest_NQR_line_MHz": 2.04}, "Au1": {"Vzz_1e21_V_per_m2": -21.0, "asymmetry": 0.46, "Vzz_axis": "along c", "isotope": "197Au", "quadrupole_coupling_size_MHz": 277, "highest_NQR_line_MHz": 144}, "Au2": {"Vzz_1e21_V_per_m2": 11.2, "asymmetry": 0.21, "Vzz_axis": "at 78° to its shortest bond (to Zn)", "isotope": "197Au", "quadrupole_coupling_size_MHz": 148, "highest_NQR_line_MHz": 74.6}, "Zn": {"Vzz_1e21_V_per_m2": 3.18, "asymmetry": 0.04, "isotope": "67Zn", "quadrupole_coupling_size_MHz": 9.37, "highest_NQR_line_MHz": 2.81}}}, "structure": {"cell": {"a": 4.592, "b": 11.318, "c": 15.583}, "sites": [["Sr", "4c", 0, 0.1231, 0.25], ["Sr", "8f", 0, 0.4108, 0.1044], ["Au", "4c", 0, 0.8224, 0.25], ["Au", "8f", 0, 0.1216, 0.0416], ["Zn", "8f", 0, 0.2902, 0.5954]], "relaxed_in": "r²SCAN", "starting_structure": "a calculated one from the Alexandria database"}, "ground_state": {"method": "r²SCAN", "program": "dft", "energy_above_hull_meV_per_atom": 15, "magnetic_order": "none"}, "notes_on_the_results": {"notes": ["By Löwdin's projections in the DFT code, Au1's d orbitals hold 9.71 electrons, and dxy + dx²−y² − (dxz + dyz)/2 − dz² is 0.00, with z along the axis of Vzz; Au2's d orbitals hold 9.73 electrons, and dxy + dx²−y² − (dxz + dyz)/2 − dz² is 0.00, with z along the axis of Vzz. These counts move charge from anions to cations, so they compare only between sites with like neighbours, and to about 0.03 electron. A positive imbalance makes Vzz more positive, but uneven p orbitals, which aren't counted, often outweigh it.", "The gradient at Au1 and Au2 is less sure than the known error says. Those of linear gold(I) were 11 to 38% too small, and those of square-planar gold(III) up to 1.9 mm/s off, most of all where the measured one is near zero.", "At Sr1, Sr2 and Zn, a coarser mesh of k-points may change the gradient by up to a quarter, or by 0.04 × 10²¹ V/m² where it is small.", "Where the asymmetry is near 1, Vzz's sign and axis say little."]}, "run_times": {"this_property": ["r²SCAN single point with electric field gradients (16 atoms, 480 k-points): 99 s on 4 vCPUs (Intel Xeon).", "r²SCAN single point with electric field gradients on a coarser k-mesh as a check (16 atoms, 288 k-points): 2.6 min on 4 vCPUs (Intel Xeon).", "r²SCAN single point (16 atoms, 288 k-points): 30 s on 16 vCPUs (AMD EPYC).", "Together these used 25 vCPU-minutes."]}}